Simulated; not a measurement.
{"formula": "Y1.792La0.208O3", "space_group": "Ia-3", "property": "random alloy", "of": {"alloy": "(Y1-xLax)2O3", "x": 0.104}, "method": {"name": "r²SCAN on a special quasirandom cell of 120 atoms, at 0 K and without the entropy of mixing; the gap is HSE06's without spin–orbit coupling, self-consistent on one k-point, plus what a dense mesh adds in the end members, and with degenerate band edges averaged", "program": "The DFT code, and icet 4.0 for the arrangement", "known_error": "In our tests on crystals other than halides to which it gave 4 to 6 eV, HSE06 missed 14 measured band gaps by 0.4 eV on average, nearly always too narrow, and 28 edges of absorption by as much, either way; in 15 alloys, mostly of tetrahedral semiconductors, its bowing was 0.2 eV off on average."}, "notes": ["In our tests two codes' mixing energies differed by up to 1.3 meV per atom, which here would be 0.03 eV in the interaction parameter.", "The distances are means over each shared site's 6 nearest atoms.", "La is spread evenly over 2 kinds of site, though real atoms may prefer one.", "Our list of phases has no other structure of this formula, so none was compared.", "Coordinates of k are in the reciprocal axes of the conventional cell."], "structure": {"cell": {"a": 10.691}, "sites": [[{"Y": 0.896, "La": 0.104}, "8a", 0, 0, 0], [{"Y": 0.896, "La": 0.104}, "24d", 0.282, 0, 0.25], ["O", "48e", 0.0986, 0.1405, 0.6297]], "relaxed_in": "r²SCAN", "starting_structure": "one between the relaxed Y2O3 and La2O3, both begun in the structure of Y2O3, which is a measured one from the Crystallography Open Database"}, "values": {"band_gap_eV": 5.49, "band_gap_with_spin_orbit_eV": 5.49, "gap_type": "indirect", "valence_top_at": "near k = (0.53, 0, 0)", "conduction_bottom_at": "Γ", "least_direct_gap_eV": 5.59, "bowing_at_this_x_eV": 1.09, "end_members_gaps_in_this_structure_eV": {"Y2O3": 5.65, "La2O3": 4.92}, "mixing_energy_meV_per_atom": 10.2, "interaction_parameter_eV_per_shared_site": 0.273, "formation_energy_eV_per_atom": -3.841, "density_g_per_cm3": 5.14, "volume_Å3_per_atom": 15.27, "volume_above_vegards_law_percent": 0.0, "mean_nearest_neighbour_distances_Å": {"Y–O": 2.29, "La–O": 2.4}}, "ground_state": {"method": "r²SCAN", "program": "dft", "energy_above_hull_meV_per_atom": 10}, "notes_on_the_results": {"notes": ["The bowing is of the gap from near k = (0.53, 0, 0) to Γ, which is 5.65 eV in Y2O3 and 5.04 in La2O3.", "The structure is the supercell's average, in Y2O3's symmetry, and the atoms lie up to 0.17 Å from its sites. A learned potential took the relaxation's first steps, and DFT finished it.", "The formation energy is relative to hcp Y (ferromagnetic in r²SCAN, unlike the real metal; the moments lower it by about 40 meV per atom), double hcp La and O₂ molecules."]}, "run_times": {"this_property": ["The learned potential PET-MAD, first guess at the structure, which DFT may not use, 2 runs (40 atoms): 13 s each on 4 vCPUs.", "r²SCAN single point, 4 runs (40 atoms): from 15 s (4×4×4 k-mesh) to 53 s (3×3×3 k-mesh, spin-polarised) on 4 vCPUs, summing to 2.1 min.", "r²SCAN single point, 2 runs (40 atoms): 11 s (4×4×4 k-mesh) and 18 s (3×3×3 k-mesh, spin-polarised) on 16 vCPUs (AMD EPYC).", "r²SCAN relaxation, 3 runs: from 12 s (40 atoms, 3×3×3 k-mesh, 4 steps) to 4.9 min (120 atoms, 2×2×2 k-mesh, 4 steps) on 16 vCPUs (AMD EPYC), summing to 5.7 min.", "r²SCAN single point with band energies, 2 runs (40 atoms, 3×3×3 k-mesh): 2 s (bands at 12 k-points) and 3 s (bands at 26 k-points) on one H100 GPU.", "r²SCAN single point with band energies, 4 runs: from 15 s (40 atoms, 3×3×3 k-mesh, bands at 14 k-points) to 5.5 min (120 atoms, 1 k-point, bands at 14 k-points) on 16 vCPUs (AMD EPYC), summing to 6.5 min.", "r²SCAN single point with band energies, 2 runs (40 atoms, 3 k-points, bands at 3 k-points): 17 to 24 s each on 4 vCPUs (Intel Xeon).", "The learned potential PET-MAD, relaxations of the shaken end members, with the choice of their supercell (120 atoms): 41 s on 4 vCPUs (Intel Xeon).", "HSE06 single point with band energies, 4 runs (40 atoms, bands at 3 k-points): from 2.7 min to 5.0 min (both of those: 3 k-points) on 16 vCPUs, summing to 15 min.", "icet and the learned potential PET-MAD, search for a special quasirandom structure, and its relaxation to start DFT from (120 atoms): 44 s on 4 vCPUs (Intel Xeon).", "r²SCAN+SOC single point with band energies, 2 runs (40 atoms, 3 k-points, bands at 3 k-points): 1.8 to 2.2 min each on 16 vCPUs.", "HSE06 single point with unfolded bands (120 atoms, 1 k-point, bands at 3 k-points): 28 min on 16 vCPUs (AMD EPYC).", "Together these used 16 vCPU-hours and 5 s of an H100.", "Its runs, timed or not, include those on its pure end members."]}}